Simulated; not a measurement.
{"formula": "Cu2Sc2Ge4O13", "space_group": "P2_1/m", "property": "band gap and magnetic moments under pressure", "method": {"name": "r²SCAN, from cells of slightly less and more volume with the shape and atoms relaxed, at 0 K", "program": "dft", "known_error": "In our tests of r²SCAN on nine mostly stiff crystals without moments, the gap's dE/d ln V was on average 1.0 eV from the measured one and its dE/dP 7 meV per GPa, though a soft crystal's error per GPa can be many times that, and those tests say nothing of a magnet's slopes."}, "notes": ["The remaining notes are on the crystal's structure and ground state.", "r²SCAN can choose the wrong magnetic order, or give one to a crystal that really has none."], "caution": "Some of these results are doubtful; see the notes after them.", "structure": {"cell": {"a": 4.909, "b": 8.733, "c": 12.343, "beta": 95.83}, "sites": [["Cu", "4f", 0.0473, 0.0028, 0.1233], ["Sc", "4f", 0.0472, 0.5607, 0.3723], ["Ge", "2e", 0.3997, 0.25, 0.4856], ["Ge", "2e", 0.5048, 0.25, 0.7682], ["Ge", "2e", 0.6052, 0.25, 0.0071], ["Ge", "2e", 0.6698, 0.25, 0.2473], ["O", "2e", 0.209, 0.25, 0.6773], ["O", "2e", 0.3595, 0.25, 0.894], ["O", "2e", 0.44, 0.25, 0.1269], ["O", "2e", 0.4513, 0.25, 0.3475], ["O", "2e", 0.7111, 0.25, 0.5671], ["O", "4f", 0.1271, 0.585, 0.7495], ["O", "4f", 0.1944, 0.5848, 0.9958], ["O", "4f", 0.21, 0.0821, 0.4959], ["O", "4f", 0.2894, 0.5871, 0.2403]], "relaxed_in": "r²SCAN", "starting_structure": "a measured one from the Crystallography Open Database"}, "values": {"gap_slope_with_pressure_meV_per_GPa": -1.1, "gap_slope_with_log_volume_eV": 0.09, "least_direct_gap_slope_with_log_volume_eV": -0.13, "log_moment_slope_with_log_volume": -0.07, "hydrostatic_bulk_modulus_GPa": 76.7}, "ground_state": {"method": "r²SCAN", "program": "dft", "energy_above_hull_meV_per_atom": 16, "band_gap_eV": 1.98, "magnetic_order": "antiferromagnetic"}, "notes_on_the_results": {"notes": ["With 2% less and more volume (steps of 0.02 in ln V), and the shape and atoms relaxed, in the same magnetic order, the pressure changes by +1.54 and −1.53 GPa, which is a bulk modulus of 76.7 GPa. Each 1% of volume changes a by 0.37%, b by 0.59% and c by 0.06%, and the angles too.", "The r²SCAN gap changes by −3 meV when squeezed and by +1 meV when stretched, so dE/d ln V is 0.09 eV and dE/dP is −1.1 meV per GPa. The two sides differ, so that slope is rough.", "The least direct gap changes by +2 meV when squeezed and by −3 meV when stretched, so its dE/d ln V is −0.13 eV and its dE/dP is 1.8 meV per GPa.", "The integral of the spin density's size, which is 0.10 μB per atom, changes by +0.12% when squeezed and by −0.16% when stretched, so d ln m/d ln V is −0.07.", "A slope of under 1 eV in the volume is within the method's error, so even its sign is unsure.", "The remaining notes are on the crystal's structure and ground state.", "Without a U, the gap in r²SCAN of a compound with moments on an open d shell can be several times too narrow."]}, "run_times": {"this_property": ["r²SCAN relaxation in a fixed cell, 7 runs (42 atoms, 72 k-points, spin-polarised): from 2.1 min (2 steps) to 6.1 min (5 steps) on 16 vCPUs (AMD EPYC), summing to 27 min.", "r²SCAN single point with band energies, 3 runs (42 atoms, 72 k-points, bands at 27 k-points, spin-polarised): 95 s to 1.8 min each on 16 vCPUs (AMD EPYC), summing to 5.1 min.", "Together these used 8.5 vCPU-hours."]}}